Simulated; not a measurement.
{"formula": "Na2PbHfCl8", "space_group": "P2/m", "property": "effective masses", "method": {"name": "r²SCAN+rVV10 without spin–orbit coupling or phonons, as the bare bands' conductivity masses, averaged over each edge's carriers at 300 K", "program": "The DFT code and BoltzTraP2 26.3.1", "known_error": "Without spin–orbit coupling, masses in compounds of Tl, Pb, Bi, Po or At can be far off, and in our tests on two lead chalcogenides were about four times the measured ones or more."}, "notes": ["A carrier's mass is the harmonic mean over directions.", "The distance to the next band is the least at one k-point, among the states within 0.1 eV of the edge.", "Spin–orbit coupling on its heavy atoms can change the masses markedly.", "Values are capped at 50 mₑ. A heavier mass is only rough, and the interpolation's noise can make it far too light.", "Coordinates of k are in the reciprocal axes of the conventional cell.", "The remaining notes are on the crystal's structure and ground state.", "The gap of a halide in r²SCAN+rVV10 is typically 25 to 35% too narrow, by our tests.", "With spin–orbit coupling a gap in r²SCAN+rVV10 is usually too narrow, so it needn't be nearer the real one than the gap without."], "structure": {"cell": {"a": 6.1, "b": 8.304, "c": 6.422, "beta": 91.24}, "sites": [["Na", "2i", 0, 0.249, 0], ["Pb", "1g", 0.5, 0, 0.5], ["Hf", "1h", 0.5, 0.5, 0.5], ["Cl", "2m", 0.2316, 0, 0.1511], ["Cl", "2n", 0.2632, 0.5, 0.1867], ["Cl", "4o", 0.2691, 0.2892, 0.6514]], "relaxed_in": "r²SCAN+rVV10", "starting_structure": "a calculated one from the Alexandria database"}, "values": {"electron_mass_mₑ": 1.9, "electron_masses_by_direction_mₑ": {"along b": 0.65, "at 2° from [10−1]": "over 50", "at 5° from [101]": "over 50"}, "electron_density_of_states_mass_mₑ": 5.6, "effective_density_of_conduction_states_at_300_K_per_cm3": 3.3e+20, "conduction_bottom_at": "zone-boundary point k = (0, 0.5, 0)", "distance_to_the_next_conduction_band_eV": 0.17, "hole_mass_mₑ": 0.8, "hole_masses_by_direction_mₑ": {"along [101]": 0.32, "along b": 1.6, "at 3° from [10−1]": "over 50"}, "hole_density_of_states_mass_mₑ": 2.5, "effective_density_of_valence_states_at_300_K_per_cm3": 9.9e+19, "valence_top_at": "zone-boundary point k = (0.5, 0.5, 0)", "distance_to_the_next_valence_band_eV": 0.79}, "ground_state": {"method": "r²SCAN+rVV10", "program": "dft", "energy_above_hull_meV_per_atom": 62, "magnetic_order": "none"}, "notes_on_the_results": {"notes": ["Electrons, whose edge lies at the zone-boundary point k = (0, 0.5, 0): 0.65 mₑ along b, 54 at 2° from [10−1] and 76 at 5° from [101], with a harmonic mean of 1.90. Their density-of-states mass, with all bands and valleys, is 5.60 mₑ. At the edge's own wavevector, the next band lies 0.41 eV higher. Among the states within 0.1 eV of the edge, that vertical distance falls to about 0.17 eV.", "Holes, whose edge lies at the zone-boundary point k = (0.5, 0.5, 0): 0.32 mₑ along [101], 1.65 along b and 120 at 3° from [10−1], with a harmonic mean of 0.80. Their density-of-states mass, with all bands and valleys, is 2.50 mₑ. At the edge's own wavevector, the next band lies 0.93 eV lower. Among the states within 0.1 eV of the edge, that vertical distance falls to about 0.79 eV."]}, "run_times": {"this_property": ["r²SCAN+rVV10 single point with band energies, 6 runs (12 atoms, 36 k-points): from 12 s (bands at 58 k-points) to 32 s (bands at 320 k-points) on 16 vCPUs (Intel Xeon), summing to 2.3 min.", "BoltzTraP2, band interpolation and Boltzmann transport (12 atoms, 4 bands, 806 irreducible k-points): 24 s on 4 vCPUs (Intel Xeon).", "Together these used 38 vCPU-minutes."]}}